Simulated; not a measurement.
{"formula": "Tl2PbGeS4", "space_group": "P2_1/c", "property": "refractive index and optical absorption", "method": {"name": "r²SCAN+rVV10 by independent particles, moved to HSE06's gap, without excitons, local fields, phonons or spin–orbit coupling", "program": "dft", "known_error": "In our tests on 54 crystals with direct gaps over 1.2 eV, it missed the refractive index measured below the gap by 3% on average, while Abbe numbers were about a quarter too high, and absorption near the edge was often only half the measured."}, "notes": ["If p, d or f levels of Tl and Pb form a band edge, spin–orbit coupling mixes them, which can brighten a weak or forbidden transition, though not one that parity forbids, and can shrink the spread between polarisations.", "The onsets share the error of HSE06's gap. In our tests on 56 compounds of Tl, Pb or Bi, HSE06 without spin–orbit coupling missed the measured gap by 0.5 eV on average, and was usually too wide.", "Coordinates of k are in the reciprocal axes of the conventional cell.", "The remaining notes are on the crystal's structure and ground state.", "The gap in r²SCAN+rVV10 is typically 20 to 30% too narrow, by our tests.", "With spin–orbit coupling a gap in r²SCAN+rVV10 is usually too narrow, so it needn't be nearer the real one than the gap without."], "caution": "Some of these results are doubtful; see the notes after them.", "values": {"refractive_index_at_long_wavelengths": 2.77, "electronic_permittivity": 7.66, "refractive_index_at_589_nm": 3.06, "refractive_index_at_589_nm_by_polarisation": {"at 36° from c": 3.04, "along b": 3.06, "at 32° from a": 3.07}, "birefringence_at_long_wavelengths": 0.006, "birefringence_at_589_nm": 0.021, "abbe_number": null, "onset_of_direct_absorption_at_1_per_μm_eV": 2.66, "onset_above_band_gap_eV": 0.18, "onset_of_direct_absorption_at_10_per_μm_eV": 2.95, "direct_absorption_at_589_nm_per_μm": 0, "efficiency_of_an_ideal_solar_cell_0.5_μm_thick_by_direct_absorption_percent": 9.6}, "structure": {"cell": {"a": 10.473, "b": 9.057, "c": 8.906, "beta": 94.06}, "sites": [["Tl", "4e", 0.0544, 0.1909, 0.0635], ["Tl", "4e", 0.2263, 0.6097, 0.9025], ["Pb", "4e", 0.4481, 0.1959, 0.1016], ["Ge", "4e", 0.26, 0.0267, 0.794], ["S", "4e", 0.0778, 0.534, 0.1758], ["S", "4e", 0.2665, 0.2262, 0.3188], ["S", "4e", 0.2939, 0.5616, 0.5255], ["S", "4e", 0.4228, 0.5325, 0.1596]], "relaxed_in": "r²SCAN+rVV10", "starting_structure": "a measured one from the Crystallography Open Database"}, "ground_state": {"method": "r²SCAN+rVV10", "program": "dft", "energy_above_hull_meV_per_atom": 0, "magnetic_order": "none"}, "notes_on_the_results": {"notes": ["Every transition is moved up by 0.38 eV, which makes the least direct gap 2.51 eV, as in HSE06. The band gap in HSE06 is 2.48 eV, and without phonons nothing is absorbed between the two.", "The transition across r²SCAN+rVV10's least direct gap, at a point near k = (0.32, 0, −0.04), is weak: its Kane energy 2|p|²/m is 0.31 eV, as a mean over polarisations. The first transition at that point whose mean Kane energy is 1 eV or more lies 0.72 eV higher.", "Some polarisation reaches 1 per μm at 2.54 eV, and at 2.76 eV all of them do, a spread of 0.22 eV. The first polarisation lies at 32° from a and the last at 23° from c, 77° apart.", "Up to 10 eV, the mean ε₂, smoothed by 0.1 eV, has a peak of 13 at 4.3 eV.", "The mean index rises by 0.3275 from 656 to 486 nm, for an Abbe number of 6.3, which doesn't count, since the crystal absorbs at or near those wavelengths.", "Sunlight (AM1.5G) offers 6.4 mA/cm² above the band gap of 2.48 eV, of which a film 500 nm thick on a mirror, with no reflection at its front, absorbs 4.8. With only the radiative loss of a perfect absorber with that gap, a film's efficiency would be 9.6%.", "Spin–orbit coupling, which is left out, narrows the least direct gap by 0.33 eV, and may move the onsets by as much. A solar cell's efficiency could be far from this one.", "The remaining notes are on the crystal's structure and ground state.", "The ground state's band edges weren't searched for again with spin–orbit coupling, so its gap with that may be too wide."]}, "run_times": {"this_property": ["HSE06 single point with band energies (32 atoms, 12 k-points, bands at 9 k-points): 53 s on 32 vCPUs (AMD EPYC).", "r²SCAN+rVV10 single point with independent-particle optics (32 atoms, 24 k-points, 12-point k-mesh for the optics, 307 bands, k·p interpolation between the k-points): 74 s on 16 vCPUs (AMD EPYC).", "r²SCAN+rVV10 single point with independent-particle optics (32 atoms, 24 k-points, 1 k-point for the optics, 57 empty bands): 45 s on 16 vCPUs (AMD EPYC).", "Together these used 60 vCPU-minutes."]}}